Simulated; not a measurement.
{"material": "InAs₀.₁₈₇₅P₀.₇₅Sb₀.₀₆₂₅/Zn₀.₇₅Cd₀.₂₅S₀.₄₃₇₅Te₀.₅₆₂₅ on InP(110)", "family": "junctions between semiconductors of different families", "design": {"substrate": "InP", "face": "110", "first": "InAs0.1875P0.75Sb0.0625", "second": "Zn0.75Cd0.25S0.4375Te0.5625"}, "junction": "InAs₀.₁₈₇₅P₀.₇₅Sb₀.₀₆₂₅/Zn₀.₇₅Cd₀.₂₅S₀.₄₃₇₅Te₀.₅₆₂₅ on InP(110)", "substrate": "InP", "face": "110", "method": "VASP. Each layer is strained to the substrate's lattice and relaxed in r²SCAN+rVV10. Its band edges are HSE06's, plus the shift that spin–orbit coupling gives the valence edge in r²SCAN. A superlattice of the two, relaxed in r²SCAN, lines them up. An alloy's conduction edge is the centre of its lowest unfolded valley. Its valence edge comes from the centre of its cell's three top levels, split again by the standard three-band formula, with its parents' calculated splitting under this strain and the cell's own strength of spin–orbit coupling.", "check_against_measurements": {"summary": "Against 14 measured junctions between families, the barrier for holes missed by 0.38 eV on average and by up to 0.75. Ten have germanium or its tin alloy as one side, six of them from one laboratory, and all ten steps came out too large in size. Only two join a III–V to a II–VI, and both came out about 0.2 eV too small. The other two, with silicon and copper chloride, came out 0.6 eV too small, and silicon-rich layers were left out of these rules after that was seen. Ten were measured on (001), where the offset depends on the interface's make-up, and all were calculated on (110). Barriers for electrons missed by 0.34 on average, their changes were no better than predicting none, and the gaps weren't scored.", "properties": {"barrier for holes": {"bar": "missed, with values 0.38 eV off on average against a bar of 0.34, though its error in a change is 0.17 where predicting no change has 0.49", "least_change_taken_as_resolved": "0.65 eV"}}, "failed": {"barrier for electrons": "an error in a change of 0.34 eV, against a bar of 0.17 and 0.33 for predicting no change"}}, "limits": "The atoms are at rest and the interfaces abrupt. Each layer is taken as coherent and uniform, whether or not it could be grown so. This method's gaps are mostly too small, by up to about 0.3 eV in cubic III–V compounds, 0.5 in cubic II–VI ones and 0.9 in ZnO, so it can close a narrow gap that is really open. Real interfaces between families mix and dope each other, which is left out. Against the centre of the top levels in cells of 256 atoms, in r²SCAN without spin–orbit coupling, an alloy's valence edge was mostly within 0.04 eV, but up to 0.12 too low in alloys of very unlike anions, whose highest, partly localised level lay up to 0.18 above it. The small cell also mixes the valleys, so the conduction edge can lie 0.3 eV above the cell's lowest level, and is then uncertain by about 0.1.", "definition": "A barrier is the step in energy that a carrier meets in passing from the first layer into the second, as the mean of the superlattice's two interfaces. For electrons it is the second layer's conduction edge less the first's, and for holes the first layer's valence edge less the second's.", "barriers_eV": {"HSE06": {"electrons": 0.511, "holes": 0.424}, "HSE06 with spin–orbit coupling": {"electrons": 0.511, "holes": 0.3}}, "alignment_as_calculated": "of type I, with both carriers in the first layer, though its smaller barrier is near enough to zero for the method's error to change the type", "first_layer": {"material": "InAs0.1875P0.75Sb0.0625", "cell": "one special quasirandom structure of 32 atoms", "unstrained_a_by_Vegards_law_A": 5.963, "mean_strain_in_plane_percent": -1.31, "strain_along_growth_axis_percent": 0.96, "mean_tensile_stress_in_plane_GPa": -1.7, "mean_bond_lengths_A": {"In–As": 2.61, "In–P": 2.545, "In–Sb": 2.732}, "band_gap_eV": {"HSE06": 1.007, "HSE06 with spin–orbit coupling": 0.943}, "HSE06_valleys_above_conduction_edge_eV": {"Γ": [0.0], "L": [0.96, 0.96, 0.74, 0.74], "X": [1.11, 1.11, 0.98], "Δ": [1.16, 1.16, 1.04]}, "splitting_of_top_two_valence_bands_from_its_parents_under_this_strain_eV": 0.079, "small_cells_own_highest_level_above_the_valence_edge_eV": 0.055, "structure_before_relaxing": {"cell_A": [[8.323, 0.0, 0.0], [0.0, 11.77, 0.0], [0.0, 0.0, 8.5]], "symbols": ["In", "As", "In", "As", "In", "P", "In", "P", "In", "As", "In", "P", "In", "P", "In", "P", "In", "Sb", "In", "P", "In", "P", "In", "P", "In", "P", "In", "P", "In", "P", "In", "P"], "positions_A": [[0.0, 0.0, 1.062], [0.0, 1.471, 3.187], [2.081, 2.942, 3.187], [2.081, 4.414, 1.062], [0.0, 0.0, 5.312], [0.0, 1.471, 7.437], [2.081, 2.942, 7.437], [2.081, 4.414, 5.312], [0.0, 5.885, 1.062], [0.0, 7.356, 3.187], [2.081, 8.828, 3.187], [2.081, 10.299, 1.062], [0.0, 5.885, 5.312], [0.0, 7.356, 7.437], [2.081, 8.828, 7.437], [2.081, 10.299, 5.312], [4.161, 0.0, 1.062], [4.161, 1.471, 3.187], [6.242, 2.942, 3.187], [6.242, 4.414, 1.062], [4.161, 0.0, 5.312], [4.161, 1.471, 7.437], [6.242, 2.942, 7.437], [6.242, 4.414, 5.312], [4.161, 5.885, 1.062], [4.161, 7.356, 3.187], [6.242, 8.828, 3.187], [6.242, 10.299, 1.062], [4.161, 5.885, 5.312], [4.161, 7.356, 7.437], [6.242, 8.828, 7.437], [6.242, 10.299, 5.312]]}, "structure_after_relaxing": {"cell_A": [[8.323, 0.0, 0.0], [0.0, 11.77, 0.0], [0.0, 0.0, 8.514]], "symbols": ["In", "As", "In", "As", "In", "P", "In", "P", "In", "As", "In", "P", "In", "P", "In", "P", "In", "Sb", "In", "P", "In", "P", "In", "P", "In", "P", "In", "P", "In", "P", "In", "P"], "positions_A": [[0.001, -0.024, 1.016], [-0.014, 1.44, 3.198], [1.992, 3.074, 3.243], [2.078, 4.435, 1.024], [-0.006, -0.034, 5.367], [-0.009, 1.45, 7.442], [2.083, 2.902, 7.408], [2.076, 4.448, 5.37], [-0.038, 5.933, 1.003], [-0.004, 7.355, 3.201], [2.122, 8.87, 3.192], [2.068, 10.247, 1.029], [-0.003, 5.899, 5.384], [-0.006, 7.363, 7.441], [2.073, 8.794, 7.449], [2.068, 10.247, 5.355], [4.16, -0.094, 0.926], [4.169, 1.441, 3.196], [6.324, 3.112, 3.192], [6.247, 4.439, 1.02], [4.167, -0.105, 5.455], [4.171, 1.453, 7.441], [6.241, 2.942, 7.446], [6.247, 4.441, 5.362], [4.201, 5.948, 1.059], [4.169, 7.356, 3.201], [6.203, 8.88, 3.197], [6.255, 10.249, 1.029], [4.165, 5.914, 5.329], [4.168, 7.354, 7.442], [6.25, 8.804, 7.444], [6.255, 10.246, 5.355]]}}, "second_layer": {"material": "Zn0.75Cd0.25S0.4375Te0.5625", "cell": "one special quasirandom structure of 32 atoms", "unstrained_a_by_Vegards_law_A": 5.889, "mean_strain_in_plane_percent": -0.07, "strain_along_growth_axis_percent": -0.1, "mean_tensile_stress_in_plane_GPa": 0.0, "mean_bond_lengths_A": {"Cd–S": 2.548, "Cd–Te": 2.775, "Zn–S": 2.381, "Zn–Te": 2.624}, "band_gap_eV": {"HSE06": 1.942, "HSE06 with spin–orbit coupling": 1.754}, "HSE06_valleys_above_conduction_edge_eV": {"Γ": [0.0], "L": [1.07, 1.05, 1.05, 1.02], "X": [1.33, 1.34, 1.23], "Δ": [1.43, 1.42, 1.3]}, "splitting_of_top_two_valence_bands_from_its_parents_under_this_strain_eV": 0.005, "small_cells_own_highest_level_above_the_valence_edge_eV": 0.117, "structure_before_relaxing": {"cell_A": [[8.323, 0.0, 0.0], [0.0, 11.77, 0.0], [0.0, 0.0, 8.332]], "symbols": ["Zn", "S", "Zn", "Te", "Zn", "S", "Zn", "Te", "Zn", "S", "Zn", "S", "Zn", "Te", "Zn", "Te", "Zn", "S", "Cd", "S", "Zn", "Te", "Cd", "Te", "Cd", "Te", "Zn", "S", "Zn", "Te", "Cd", "Te"], "positions_A": [[0.0, 0.0, 1.041], [0.0, 1.471, 3.124], [2.081, 2.942, 3.124], [2.081, 4.414, 1.041], [0.0, 0.0, 5.207], [0.0, 1.471, 7.29], [2.081, 2.942, 7.29], [2.081, 4.414, 5.207], [0.0, 5.885, 1.041], [0.0, 7.356, 3.124], [2.081, 8.828, 3.124], [2.081, 10.299, 1.041], [0.0, 5.885, 5.207], [0.0, 7.356, 7.29], [2.081, 8.828, 7.29], [2.081, 10.299, 5.207], [4.161, 0.0, 1.041], [4.161, 1.471, 3.124], [6.242, 2.942, 3.124], [6.242, 4.414, 1.041], [4.161, 0.0, 5.207], [4.161, 1.471, 7.29], [6.242, 2.942, 7.29], [6.242, 4.414, 5.207], [4.161, 5.885, 1.041], [4.161, 7.356, 3.124], [6.242, 8.828, 3.124], [6.242, 10.299, 1.041], [4.161, 5.885, 5.207], [4.161, 7.356, 7.29], [6.242, 8.828, 7.29], [6.242, 10.299, 5.207]]}, "structure_after_relaxing": {"cell_A": [[8.323, 0.0, 0.0], [0.0, 11.77, 0.0], [0.0, 0.0, 8.32]], "symbols": ["Zn", "S", "Zn", "Te", "Zn", "S", "Zn", "Te", "Zn", "S", "Zn", "S", "Zn", "Te", "Zn", "Te", "Zn", "S", "Cd", "S", "Zn", "Te", "Cd", "Te", "Cd", "Te", "Zn", "S", "Zn", "Te", "Cd", "Te"], "positions_A": [[0.064, -0.015, 1.082], [0.114, 1.312, 3.076], [2.058, 2.615, 3.094], [1.938, 4.232, 1.084], [0.06, 0.227, 5.199], [0.083, 1.278, 7.344], [1.885, 2.759, 7.272], [2.004, 4.31, 5.129], [-0.089, 5.889, 1.232], [-0.016, 7.447, 3.021], [1.891, 8.866, 2.938], [2.028, 10.361, 1.103], [0.032, 6.099, 4.984], [0.059, 7.333, 7.342], [2.039, 9.023, 7.491], [2.021, 10.305, 5.168], [4.117, -0.161, 1.202], [4.049, 1.342, 3.03], [6.263, 2.688, 3.037], [6.454, 4.381, 1.136], [4.095, 0.092, 4.999], [4.105, 1.345, 7.331], [6.441, 2.908, 7.399], [6.262, 4.526, 5.142], [4.299, 5.652, 1.058], [4.171, 7.533, 3.094], [6.435, 8.921, 2.969], [6.303, 10.523, 1.227], [4.068, 5.94, 5.158], [4.082, 7.435, 7.276], [6.267, 9.116, 7.443], [6.292, 10.495, 5.053]]}}, "superlattice_before_relaxing": {"cell_A": [[8.323, 0.0, 0.0], [0.0, 11.77, 0.0], [0.0, 0.0, 33.667]], "symbols": ["In", "As", "In", "As", "In", "P", "In", "P", "In", "As", "In", "P", "In", "P", "In", "P", "In", "Sb", "In", "P", "In", "P", "In", "P", "In", "P", "In", "P", "In", "P", "In", "P", "In", "As", "In", "As", "In", "P", "In", "P", "In", "As", "In", "P", "In", "P", "In", "P", "In", "Sb", "In", "P", "In", "P", "In", "P", "In", "P", "In", "P", "In", "P", "In", "P", "Zn", "S", "Zn", "Te", "Zn", "S", "Zn", "Te", "Zn", "S", "Zn", "S", "Zn", "Te", "Zn", "Te", "Zn", "S", "Cd", "S", "Zn", "Te", "Cd", "Te", "Cd", "Te", "Zn", "S", "Zn", "Te", "Cd", "Te", "Zn", "S", "Zn", "Te", "Zn", "S", "Zn", "Te", "Zn", "S", "Zn", "S", "Zn", "Te", "Zn", "Te", "Zn", "S", "Cd", "S", "Zn", "Te", "Cd", "Te", "Cd", "Te", "Zn", "S", "Zn", "Te", "Cd", "Te"], "positions_A": [[0.001, 11.746, 1.016], [8.309, 1.44, 3.198], [1.992, 3.074, 3.243], [2.078, 4.435, 1.024], [8.316, 11.736, 5.367], [8.314, 1.45, 7.442], [2.083, 2.902, 7.408], [2.076, 4.448, 5.37], [8.284, 5.933, 1.003], [8.318, 7.355, 3.201], [2.122, 8.87, 3.192], [2.068, 10.247, 1.029], [8.32, 5.899, 5.384], [8.317, 7.363, 7.441], [2.073, 8.794, 7.449], [2.068, 10.247, 5.355], [4.16, 11.676, 0.926], [4.169, 1.441, 3.196], [6.324, 3.112, 3.192], [6.247, 4.439, 1.02], [4.167, 11.665, 5.455], [4.171, 1.453, 7.441], [6.241, 2.942, 7.446], [6.247, 4.441, 5.362], [4.201, 5.948, 1.059], [4.169, 7.356, 3.201], [6.203, 8.88, 3.197], [6.255, 10.249, 1.029], [4.165, 5.914, 5.329], [4.168, 7.354, 7.442], [6.25, 8.804, 7.444], [6.255, 10.246, 5.355], [0.001, 11.746, 9.529], [8.309, 1.44, 11.712], [1.992, 3.074, 11.757], [2.078, 4.435, 9.537], [8.316, 11.736, 13.881], [8.314, 1.45, 15.955], [2.083, 2.902, 15.921], [2.076, 4.448, 13.884], [8.284, 5.933, 9.516], [8.318, 7.355, 11.715], [2.122, 8.87, 11.706], [2.068, 10.247, 9.542], [8.32, 5.899, 13.898], [8.317, 7.363, 15.955], [2.073, 8.794, 15.963], [2.068, 10.247, 13.869], [4.16, 11.676, 9.439], [4.169, 1.441, 11.71], [6.324, 3.112, 11.705], [6.247, 4.439, 9.534], [4.167, 11.665, 13.968], [4.171, 1.453, 15.954], [6.241, 2.942, 15.96], [6.247, 4.441, 13.876], [4.201, 5.948, 9.573], [4.169, 7.356, 11.715], [6.203, 8.88, 11.711], [6.255, 10.249, 9.543], [4.165, 5.914, 13.842], [4.168, 7.354, 15.956], [6.25, 8.804, 15.958], [6.255, 10.246, 13.869], [0.064, 11.755, 18.109], [0.114, 1.312, 20.103], [2.058, 2.615, 20.121], [1.938, 4.232, 18.111], [0.06, 0.227, 22.226], [0.083, 1.278, 24.371], [1.885, 2.759, 24.299], [2.004, 4.31, 22.157], [8.234, 5.889, 18.259], [8.306, 7.447, 20.048], [1.891, 8.866, 19.965], [2.028, 10.361, 18.13], [0.032, 6.099, 22.011], [0.059, 7.333, 24.369], [2.039, 9.023, 24.518], [2.021, 10.305, 22.195], [4.117, 11.609, 18.229], [4.049, 1.342, 20.057], [6.263, 2.688, 20.064], [6.454, 4.381, 18.163], [4.095, 0.092, 22.026], [4.105, 1.345, 24.358], [6.441, 2.908, 24.426], [6.262, 4.526, 22.169], [4.299, 5.652, 18.085], [4.171, 7.533, 20.121], [6.435, 8.921, 19.996], [6.303, 10.523, 18.254], [4.068, 5.94, 22.185], [4.082, 7.435, 24.304], [6.267, 9.116, 24.471], [6.292, 10.495, 22.08], [0.064, 11.755, 26.429], [0.114, 1.312, 28.423], [2.058, 2.615, 28.441], [1.938, 4.232, 26.431], [0.06, 0.227, 30.546], [0.083, 1.278, 32.691], [1.885, 2.759, 32.619], [2.004, 4.31, 30.476], [8.234, 5.889, 26.579], [8.306, 7.447, 28.368], [1.891, 8.866, 28.285], [2.028, 10.361, 26.45], [0.032, 6.099, 30.331], [0.059, 7.333, 32.689], [2.039, 9.023, 32.838], [2.021, 10.305, 30.515], [4.117, 11.609, 26.549], [4.049, 1.342, 28.377], [6.263, 2.688, 28.384], [6.454, 4.381, 26.483], [4.095, 0.092, 30.345], [4.105, 1.345, 32.678], [6.441, 2.908, 32.746], [6.262, 4.526, 30.489], [4.299, 5.652, 26.405], [4.171, 7.533, 28.441], [6.435, 8.921, 28.316], [6.303, 10.523, 26.574], [4.068, 5.94, 30.505], [4.082, 7.435, 32.623], [6.267, 9.116, 32.79], [6.292, 10.495, 30.4]]}, "superlattice_after_relaxing": {"cell_A": [[8.323, 0.0, 0.0], [0.0, 11.77, 0.0], [0.0, 0.0, 33.667]], "symbols": ["In", "As", "In", "As", "In", "P", "In", "P", "In", "As", "In", "P", "In", "P", "In", "P", "In", "Sb", "In", "P", "In", "P", "In", "P", "In", "P", "In", "P", "In", "P", "In", "P", "In", "As", "In", "As", "In", "P", "In", "P", "In", "As", "In", "P", "In", "P", "In", "P", "In", "Sb", "In", "P", "In", "P", "In", "P", "In", "P", "In", "P", "In", "P", "In", "P", "Zn", "S", "Zn", "Te", "Zn", "S", "Zn", "Te", "Zn", "S", "Zn", "S", "Zn", "Te", "Zn", "Te", "Zn", "S", "Cd", "S", "Zn", "Te", "Cd", "Te", "Cd", "Te", "Zn", "S", "Zn", "Te", "Cd", "Te", "Zn", "S", "Zn", "Te", "Zn", "S", "Zn", "Te", "Zn", "S", "Zn", "S", "Zn", "Te", "Zn", "Te", "Zn", "S", "Cd", "S", "Zn", "Te", "Cd", "Te", "Cd", "Te", "Zn", "S", "Zn", "Te", "Cd", "Te"], "positions_A": [[0.04, 11.769, 1.096], [8.32, 1.462, 3.277], [1.982, 3.106, 3.331], [2.041, 4.324, 1.041], [8.313, 11.736, 5.437], [8.312, 1.459, 7.512], [2.082, 2.91, 7.473], [2.077, 4.48, 5.454], [8.318, 5.887, 1.183], [8.326, 7.394, 3.308], [2.115, 8.914, 3.252], [2.045, 10.217, 1.04], [8.316, 5.925, 5.492], [8.315, 7.389, 7.554], [2.07, 8.824, 7.533], [2.074, 10.268, 5.433], [4.133, 11.617, 1.043], [4.153, 1.467, 3.265], [6.328, 3.114, 3.332], [6.267, 4.458, 1.204], [4.17, 11.693, 5.532], [4.173, 1.463, 7.54], [6.242, 2.954, 7.545], [6.242, 4.466, 5.48], [4.154, 5.82, 1.289], [4.155, 7.388, 3.301], [6.205, 8.907, 3.27], [6.282, 10.33, 1.156], [4.165, 5.951, 5.428], [4.167, 7.39, 7.528], [6.251, 8.836, 7.537], [6.248, 10.257, 5.441], [0.004, 11.773, 9.616], [8.312, 1.471, 11.796], [1.994, 3.106, 11.816], [2.078, 4.449, 9.596], [8.321, 11.741, 13.952], [8.321, 1.315, 16.1], [2.078, 2.747, 15.862], [2.076, 4.454, 13.961], [8.288, 5.951, 9.631], [8.324, 7.346, 11.852], [2.122, 8.874, 11.786], [2.067, 10.27, 9.635], [8.32, 5.924, 14.082], [8.296, 7.349, 16.191], [2.048, 8.787, 16.016], [2.069, 10.261, 13.946], [4.159, 11.704, 9.563], [4.163, 1.454, 11.856], [6.319, 3.131, 11.787], [6.25, 4.456, 9.623], [4.174, 11.673, 14.134], [4.189, 1.359, 16.201], [6.278, 2.816, 15.923], [6.246, 4.455, 13.962], [4.201, 5.957, 9.627], [4.167, 7.36, 11.754], [6.208, 8.872, 11.777], [6.257, 10.276, 9.636], [4.162, 5.949, 13.89], [4.177, 7.427, 15.95], [6.269, 8.839, 15.985], [6.262, 10.269, 13.91], [0.028, 11.726, 18.046], [0.099, 1.298, 20.042], [2.056, 2.59, 20.058], [1.97, 4.355, 18.139], [0.062, 0.231, 22.166], [0.082, 1.27, 24.311], [1.886, 2.75, 24.253], [1.996, 4.282, 22.098], [8.188, 5.97, 18.069], [8.292, 7.434, 19.968], [1.888, 8.852, 19.914], [2.048, 10.351, 18.081], [0.034, 6.078, 21.908], [0.063, 7.324, 24.253], [2.045, 9.008, 24.431], [2.02, 10.304, 22.125], [4.133, 11.692, 18.077], [4.055, 1.334, 19.985], [6.258, 2.705, 19.924], [6.413, 4.368, 17.965], [4.097, 0.081, 21.943], [4.104, 1.336, 24.265], [6.437, 2.902, 24.325], [6.267, 4.506, 22.053], [4.328, 5.813, 17.863], [4.162, 7.509, 20.059], [6.412, 8.898, 19.905], [6.268, 10.39, 18.065], [4.066, 5.9, 22.107], [4.082, 7.408, 24.228], [6.263, 9.098, 24.354], [6.296, 10.496, 21.969], [0.069, 11.718, 26.35], [0.117, 1.282, 28.335], [2.06, 2.582, 28.377], [1.946, 4.229, 26.381], [0.073, 0.24, 30.478], [0.091, 1.429, 32.575], [1.905, 2.934, 32.719], [1.997, 4.278, 30.41], [8.234, 5.881, 26.448], [8.303, 7.447, 28.231], [1.895, 8.858, 28.213], [2.038, 10.334, 26.366], [0.034, 6.024, 30.113], [0.078, 7.319, 32.419], [2.052, 8.97, 32.749], [2.026, 10.298, 30.443], [4.123, 11.591, 26.434], [4.055, 1.325, 28.247], [6.27, 2.665, 28.282], [6.451, 4.374, 26.386], [4.101, 0.062, 30.192], [4.087, 1.475, 32.424], [6.403, 3.027, 32.821], [6.281, 4.468, 30.404], [4.304, 5.668, 26.368], [4.175, 7.524, 28.435], [6.433, 8.923, 28.236], [6.301, 10.495, 26.471], [4.082, 5.847, 30.444], [4.076, 7.331, 32.6], [6.257, 9.03, 32.704], [6.304, 10.486, 30.341]]}, "run_times": ["r²SCAN+rVV10 relaxation of a strained layer in VASP, 2 runs (32 atoms): 2,736 to 3,487 s each on 16 vCPUs (AMD EPYC).", "r²SCAN and HSE06 levels of a strained layer in VASP, 2 runs (32 atoms): 1,704 to 2,986 s each on 16 vCPUs (AMD EPYC).", "r²SCAN levels of a strained layer, without and with spin–orbit coupling, in VASP, 2 runs (32 atoms): 830 to 1,817 s each on 16 vCPUs (AMD EPYC).", "r²SCAN relaxation of the superlattice in VASP (128 atoms): 2,338 s on 60 vCPUs (AMD EPYC)."]}